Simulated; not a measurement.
{"formula": "BaCaTe2", "space_group": "C2/m", "property": "relaxed structure and formation energy", "method": {"name": "r²SCAN+rVV10", "program": "dft"}, "notes": ["A learned potential took the relaxation's first steps, and DFT finished it. No distortion of lower symmetry was looked for, except any that an order of spins or orbitals brings, so the crystal may be unstable against one.", "The values with spin–orbit coupling rest on a further run, with no atom moved. All the others leave it out.", "The hull is built from a list of measured and predicted phases of these elements, in the same method. Most of those were relaxed by a learned potential and then loosely by DFT, which in a few left the potential's cell as it was.", "A label such as Te1 counts that element's sites, in the structure's order.", "The formation energy is relative to bcc Ba, fcc Ca and trigonal Te.", "The gap in r²SCAN+rVV10 is typically 20 to 30% too narrow, by our tests.", "With spin–orbit coupling a gap in r²SCAN+rVV10 is usually too narrow, so it needn't be nearer the real one than the gap without."], "caution": "Some of these results are doubtful; see the notes after them.", "values": {"formation_energy_eV_per_atom": -1.975, "energy_above_hull_meV_per_atom": 45, "cohesive_energy_eV_per_atom": 4.34, "band_gap_eV": 1.8, "gap_is_direct": false, "least_direct_gap_eV": 2.22, "density_g_per_cm3": 4.79, "volume_Å3_per_atom": 37.46, "magnetic_order": "none", "formation_energy_with_spin_orbit_eV_per_atom": -1.967, "band_gap_with_spin_orbit_eV": 1.55, "least_direct_gap_with_spin_orbit_eV": 2.06, "dimensions_of_bonding": 3, "is_polar": false, "nearest_neighbours_Å": {"Ca–Te": 3.22, "Ba–Te": 3.38}, "neighbours": {"Ba": "6 Te at 3.38 to 3.47 Å [BaTe₆ octahedron, angles 86 to 97°]", "Ca": "6 Te at 3.22 to 3.33 Å [CaTe₆ octahedron, angles 84 to 94°]", "Te1": "4 Ca at 3.30 Å and 2 Ba at 3.38 Å", "Te2": "2 Ca at 3.33 Å and 4 Ba at 3.41 Å", "Te3": "3 Ca (2 at 3.22 and 1 at 3.25 Å) and 3 Ba (2 at 3.46 and 1 at 3.47 Å)"}, "lowest_mixture_of_other_formulas": [{"formula": "BaTe", "space_group": "Fm-3m", "share_of_atoms": 0.5, "formation_energy_eV_per_atom": -2.114, "structure_is_from": "the Materials Project"}, {"formula": "CaTe", "space_group": "Fm-3m", "share_of_atoms": 0.5, "formation_energy_eV_per_atom": -1.927, "structure_is_from": "the Materials Project"}], "energy_above_that_mixture_meV_per_atom": 45}, "structure": {"cell": {"a": 15.675, "b": 4.723, "c": 8.223, "beta": 100.07}, "sites": [["Ba", "4i", 0.1308, 0, 0.3733], ["Ca", "4i", 0.3792, 0, 0.1235], ["Te", "2a", 0, 0, 0], ["Te", "2d", 0, 0.5, 0.5], ["Te", "4i", 0.2417, 0, 0.7777]], "relaxed_in": "r²SCAN+rVV10", "before_relaxation": {"source": "a calculated one from the Alexandria database", "space_group": "C2/m", "cell": {"a": 15.821, "b": 4.771, "c": 8.291, "beta": 99.95}, "sites": [["Ba", "4i", 0.1306, 0, 0.3728], ["Ca", "4i", 0.379, 0, 0.1235], ["Te", "2a", 0, 0, 0], ["Te", "2d", 0, 0.5, 0.5], ["Te", "4i", 0.2414, 0, 0.7783]]}}, "notes_on_the_results": {"notes": ["Through its 6 Te, Ba shares edges with 5 Ba and 7 Ca, and corners with 3 Ba (Ba–Te–Ba 180°) and 3 Ca. Through its 6 Te, Ca shares edges with 7 Ba and 5 Ca, and corners with 3 Ba and 3 Ca (Ca–Te–Ca 180°).", "Another structure of this formula, one from Alexandria in space group R-3m, lies 20 meV per atom below the crystal. That structure has a formation energy of −1.995 eV per atom and 37.2 Å³ per atom, and is listed with 4 atoms in its primitive cell. On its own mesh of k-points, that structure's gap is 1.8 eV in r²SCAN+rVV10.", "No moments survive from a start with parallel spins.", "The band gap is indirect, from Γ to the zone-boundary point k = (1, 0, 0). The least direct gap lies at a point near k = (0.75, 0, −0.13). Here k is in the reciprocal axes of the conventional cell."], "on_the_method": {"known_error": "On compounds with a large volume per atom in our tests, it missed measured formation enthalpies by 0.06 eV per atom and volumes by 1.7% on average. Its competing phases and elements may have used any of our builds. Put on one zero, their energies agreed within 0.13 meV per atom in nine of ten, but about one magnetic run in fifty ended in another state."}}, "run_times": {"relaxation_and_ground_state": ["The learned potential PET-MAD, first guess at the structure, which DFT may not use (8 atoms): 8 s on 4 vCPUs (AMD EPYC).", "r²SCAN+rVV10 single point, 2 runs (8 atoms): 8 s (24 k-points) and 14 s (36 k-points, spin-polarised) on 4 vCPUs (Intel Xeon).", "r²SCAN+rVV10 relaxation, 2 runs (8 atoms): 6 s (36 k-points, 5 steps) and 12 s (128 k-points, 3 steps) on 16 vCPUs (Intel Xeon).", "r²SCAN+rVV10 single point with band energies (8 atoms, 36 k-points, bands at 85 k-points): 12 s on 16 vCPUs (Intel Xeon).", "r²SCAN+rVV10 single point with band energies (8 atoms, 36 k-points, bands at 43 k-points): 17 s on 4 vCPUs (Intel Xeon).", "r²SCAN+rVV10+SOC single point with band energies, 2 runs (8 atoms, 24 k-points): 10 s (with a search for the band edges over many further k-points) and 13 s (bands at 12 k-points) on 16 vCPUs (Intel Xeon).", "Together these used 17 vCPU-minutes."]}}